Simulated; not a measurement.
{"formula": "Sr6Ni5O15", "space_group": "R32", "property": "surface energy and band edges", "of": {"face": "(1 0 -1 1)", "terminations": ["SrO, with Ni at 0.31 Å beneath it as cut", "O, with O at 0.69 Å and SrNi at 0.98 Å beneath it as cut"]}, "method": {"name": "r²SCAN+U (U = 2.4 eV on Ni) on a slab, with HSE06 for the band edges that are marked so", "program": "dft", "known_error": "Magnets with a gap are untested, and on ten faces of other crystals ionisation energies were on average 0.8 eV too low in r²SCAN and 0.4 eV off in HSE06, and up to 1.7 and 1.1 too low. No slab in those tests had a U."}, "notes": ["The slab was started in the crystal's magnetic order, and no other was tried at the face.", "The band edges are the crystal's own, and leave out the face's states in the gap, which either side may hold.", "The moments are sizes, for each element's outermost atoms, however deep those lie. Each is within a sphere whose radius is about 0.4 of its atom's shortest bond, so a change in that bond at the face changes the value by that alone.", "The cut parts a slightly buckled plane of atoms, and a face that ends in the whole plane can have very different values.", "The cut breaks 23.4 Sr–O (2.43 to 3.08 Å) and 6.4 Ni–O (1.82 to 2.13 Å) bonds per nm², for the two new faces together.", "The slab's two sides differ, so its energy and stress are their means, and any pair of numbers is in the order of the terminations.", "The slab is bare and stoichiometric. A learned potential (PET-OMat) chose its cut and starting positions, from which r²SCAN+U relaxed it, with its middle held. A reconstruction may have been missed.", "The remaining notes are on the crystal's structure and ground state.", "In our tests on oxides of divalent Mn or Ni, the gap in r²SCAN with a U was mostly too narrow, by up to 1.8 eV.", "r²SCAN+U can choose the wrong magnetic order, or give one to a crystal that really has none."], "caution": "Some of these results are doubtful; see the notes after them.", "structure": {"cell": {"a": 9.435, "c": 12.535}, "sites": [["Sr", "9d", 0.3534, 0, 0], ["Sr", "9e", 0.6648, 0, 0.5], ["Ni", "3a", 0, 0, 0], ["Ni", "6c", 0, 0, 0.2091], ["Ni", "6c", 0, 0, 0.4046], ["O", "9e", 0.1507, 0, 0.5], ["O", "18f", 0.0101, 0.8508, 0.6872], ["O", "18f", 0.0193, 0.1643, 0.1232]], "relaxed_in": "r²SCAN+U (U = 2.4 eV on Ni)", "starting_structure": "a guess, made by putting other elements into another crystal's structure, and relaxing or resizing it with learned potentials", "slab": {"atoms": 78, "thickness_A": 20.5, "surface_cell": {"a": 6.87, "b": 6.87, "gamma": 93.2}}}, "values": {"mean_surface_energy_J_per_m2": 1.08, "ionisation_energy_eV": [4.38, 4.82], "electron_affinity_eV": [3.2, 3.64], "ionisation_energy_hse06_eV": [5.05, 5.47], "electron_affinity_hse06_eV": [2.73, 3.15], "empty_surface_states_below_conduction_bottom_eV": 0.28, "mean_tensile_surface_stress_averaged_over_directions_N_per_m": 0.7, "outer_atoms_move_out_from_slab_middle_A": [{"O": 0.0, "Sr": -0.14}, {"O": -1.35}], "moment_within_spheres_of_topmost_atoms_μB": [{"Ni": 1.52}, {"Ni": 0.87}], "their_moment_within_spheres_in_the_crystal_μB": [{"Ni": 0.02}, {"Ni": 1.68}]}, "ground_state": {"method": "r²SCAN+U", "program": "dft", "energy_above_hull_meV_per_atom": 9, "magnetic_order": "ferromagnetic", "kind_of_order_is_decided_in_this_method": false}, "notes_on_the_results": {"notes": ["Those differ slightly, which adds to the error of any difference between the runs, and can by itself fail a check.", "Relaxing moves O atoms by up to 1.6 Å, so the values are of a face that has rearranged, and may no longer end as it was cut.", "In HSE06 the crystal and the slab may have their open shells in different states, so its band edges are less sure.", "In the slab's middle, the orbitals that have a U started from the crystal's own filling. Near its faces they went on from a thinner slab's, which had started from that too. The free atoms were slightly shaken. Some or all of the outer Ni ions ended in another filling than the crystal's. The outer ions' other fillings weren't searched, and one may lie lower.", "Another cut of this face gives 1.08 J/m², as the mean of its two sides.", "The remaining notes are on the crystal's structure and ground state.", "The magnetic order is undecided, since the lowest states are too close to rank with confidence.", "The gap depends on the order: in r²SCAN+U and on the same k-points, another state, with opposed spins and no net moment, has a gap that is 0.07 eV wider."]}, "run_times": {"this_property": ["The learned potential PET-OMat, first guess at the structure, which DFT may not use (26 atoms): 10 s on 4 vCPUs (AMD EPYC).", "The learned potential PET-OMat, screening and relaxations of candidate slabs, 4 runs: from 67 s (at most 96 atoms, 1 face) to 6.7 min (at most 200 atoms, 8 faces) on 16 vCPUs (AMD EPYC), summing to 12 min.", "r²SCAN+U single point, 15 runs (spin-polarised): from 23 s (26 atoms, 5×5×5 k-mesh) to 11 min (78 atoms, 48 k-points, cell with vacuum) on 16 vCPUs, summing to 53 min.", "r²SCAN+U single point, 3 runs (26 atoms, spin-polarised): from 44 s (36 k-points) to 85 s (45 k-points) on 4 vCPUs (AMD EPYC), summing to 3.2 min.", "r²SCAN+U relaxation in a fixed cell, 13 runs (spin-polarised): from 44 s (26 atoms, 36 k-points, 6 steps) to 26 min (78 atoms, 24 k-points, cell with vacuum, 16 steps) on 16 vCPUs (AMD EPYC), summing to 83 min.", "r²SCAN+U single point with band energies, 3 runs (spin-polarised, cell with vacuum): from 6.5 min (78 atoms, 25 k-points, bands at 20 k-points) to 14 min (130 atoms, 15 k-points, bands at 17 k-points) on 16 vCPUs (AMD EPYC), summing to 28 min.", "r²SCAN+U single point with band energies (26 atoms, 3×3×3 k-mesh, bands at 1 k-point, spin-polarised): 27 s on 4 vCPUs (AMD EPYC).", "HSE06 single point with band energies (26 atoms, 3×3×3 k-mesh, bands at 4 k-points, spin-polarised): 2.4 min on 16 vCPUs (AMD EPYC).", "HSE06 single point (78 atoms, 6 k-points, spin-polarised, cell with vacuum): 2.0 h on 32 vCPUs (AMD EPYC).", "HSE06 single point, 2 runs (52 atoms, 9 k-points, spin-polarised, cell with vacuum): 83 to 85 min each on 16 vCPUs (AMD EPYC).", "r²SCAN+U single point (78 atoms, 9 k-points, spin-polarised, cell with vacuum): 28 min on 16 vCPUs (AMD EPYC).", "Together these used 164 vCPU-hours.", "These runs were for 4 cuts of its faces together."]}}